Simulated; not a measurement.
{"formula": "MoN", "space_group": "Pnma", "property": "Raman spectrum", "method": {"name": "harmonic modes at Γ, from force constants by perturbation theory in r²SCAN", "program": "The DFT code, with our own scripts for the modes and their symmetries", "known_error": "In our tests on 8 metals, half of 23 measured Raman lines were met within 2.1%, but three were 13 to 15% off."}, "notes": ["Only a few kinds of bond are examined in naming a mode's motion, so it may also stretch others.", "The lines' areas aren't calculated.", "The k-points can move a metal's low modes far: in our tests a denser mesh raised one by half in one metal, and made a large imaginary one real in another.", "Wavevectors q are in the reciprocal axes of the conventional cell.", "The remaining notes are on the crystal's structure and ground state.", "A measured crystal that otherwise matches it is reported with a distortion to a lower symmetry, which the calculated one lacks."], "caution": "Some of these results are doubtful; see the notes after them.", "structure": {"cell": {"a": 5.617, "b": 2.854, "c": 5.018}, "sites": [["Mo", "4c", 0.0022, 0.25, 0.2221], ["N", "4c", 0.2333, 0.25, 0.582]], "relaxed_in": "r²SCAN", "starting_structure": "a guess, made by putting other elements into a known structure and scaling its cell"}, "values": {"lines_allowed_by_symmetry": 12, "strongest_line_cm-1": null, "strongest_line_percent_of_area": null, "strongest_line_efficiency_1e-9_per_cm_per_sr": null, "total_efficiency_1e-9_per_cm_per_sr": null, "lines": [{"frequency_cm-1": 176, "symmetry": "Ag", "kinetic_energy_and_motion": "Mo 97%"}, {"frequency_cm-1": 185, "symmetry": "B1g", "kinetic_energy_and_motion": "Mo 97%"}, {"frequency_cm-1": 232, "symmetry": "B3g", "kinetic_energy_and_motion": "Mo 100%"}, {"frequency_cm-1": 252, "symmetry": "Ag", "kinetic_energy_and_motion": "Mo 100%"}, {"frequency_cm-1": 292, "symmetry": "B2g", "kinetic_energy_and_motion": "Mo 96%"}, {"frequency_cm-1": 315, "symmetry": "B2g", "kinetic_energy_and_motion": "Mo 98%"}, {"frequency_cm-1": 487, "symmetry": "Ag", "kinetic_energy_and_motion": "N 97%; stretches Mo–N"}, {"frequency_cm-1": 505, "symmetry": "B1g", "kinetic_energy_and_motion": "N 97%; stretches Mo–N"}, {"frequency_cm-1": 521, "symmetry": "B3g", "kinetic_energy_and_motion": "N 100%; stretches Mo–N"}, {"frequency_cm-1": 538, "symmetry": "Ag", "kinetic_energy_and_motion": "N 100%; stretches Mo–N"}, {"frequency_cm-1": 539, "symmetry": "B2g", "kinetic_energy_and_motion": "N 96%; stretches Mo–N"}, {"frequency_cm-1": 649, "symmetry": "B2g", "kinetic_energy_and_motion": "N 98%; stretches Mo–N"}], "optical_modes_by_where_symmetry_allows_them": {"Raman": "4Ag + 2B1g + 4B2g + 2B3g", "infrared": "3B1u + B2u + 3B3u", "neither Raman nor infrared": "2Au"}}, "ground_state": {"method": "r²SCAN", "program": "dft", "energy_above_hull_meV_per_atom": 30, "magnetic_order": "none"}, "notes_on_the_results": {"notes": ["In r²SCAN the crystal has no gap, so any laser would be in resonance.", "Its harmonic spectrum, by frozen waves, has a mode of 111i cm⁻¹ at q = (0, 1/2, 1/2), so the crystal may distort at 0 K, and all of this is for the undistorted structure."]}, "run_times": {"this_property": ["r²SCAN DFPT Γ-point phonons with their ground state (8 atoms, 1,008 k-points): 3.1 min on 16 vCPUs (AMD EPYC)."]}}